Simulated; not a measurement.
{"formula": "Ba3CdTa2O9", "space_group": "P-3m1", "property": "point defect", "of": {"defect": "W on Ta's site"}, "method": {"name": "r²SCAN supercell at one k-point, searched from several starting structures in PBEsol, relaxed in VASP, given its energies by single points in our DFT code, corrected for its size, and set against HSE06's band edges", "program": "VASP 6.6.1 for the supercells' structures, with our DFT code for their energies, our DFT code for the band edges and the permittivity, and pydefect 0.10.1 for the correction", "known_error": "Twenty donors' levels were 0.15 eV from measured ones on average, but the seven deeper than 0.1 eV were 0.4 off and the worst 1.4; formation energies were 0.5 eV off for Schottky and Frenkel pairs, nearly all in halides, and a like calculation of neutral oxygen vacancies was 0.8 eV off. All those tests but the oxygen vacancies' had VASP's energies for the supercells, and not our DFT code's. The cells weren't relaxed again in our DFT code, which would usually change the energies only slightly. A capture's relaxation and emission peak are more sensitive to that."}, "notes": ["Charges from +1 to −3 were calculated, in a supercell of 90 atoms whose images lie 10.2 Å apart. There, at one mean-value k-point, away from Γ, VASP relaxed 21 defect structures with PBEsol, and then, with r²SCAN, the best at each charge that the defect held. A relaxation stops, often at its first step in the second functional, once it is predicted to gain under 4 meV more in the first or 8 meV in the second, and that gain is counted. One that runs out of steps may have up to 50 meV left. The size correction (after Kumagai and Oba) uses a static permittivity of 32 to 52 by axis.", "Spin–orbit coupling is left out, though it is strong in the 5d shell of W, so any level or spin that involves that shell is less sure.", "The remaining notes are on the crystal's structure and ground state.", "In a wide-gap oxide of Ti, V, Nb, Ta, Mo or W, the gap in r²SCAN is typically 0 to 15% below the measured edge of absorption, by our tests.", "With spin–orbit coupling a gap in r²SCAN is usually too narrow, so it needn't be nearer the real one than the gap without."], "caution": "Some of these results are doubtful; see the notes after them.", "structure": {"cell": {"a": 5.885, "c": 7.273}, "sites": [["Ba", "1a", 0, 0, 0], ["Ba", "2d", "1/3", "2/3", 0.3369], ["Cd", "1b", 0, 0, 0.5], ["Ta", "2d", "1/3", "2/3", 0.832], ["O", "3e", 0.5, 0, 0], ["O", "6i", 0.1767, 0.8233, 0.6864]], "relaxed_in": "r²SCAN", "starting_structure": "a calculated one from the Materials Project"}, "values": {"host_band_gap_eV": 5.09, "stable_charges": [1, 0, -1, -2], "further_charges_may_be_stable": true, "transition_levels": [{"charges": "+1/0", "above_valence_band_eV": 4.02, "below_conduction_band_eV": 1.07}, {"charges": "0/-1", "above_valence_band_eV": 4.36, "below_conduction_band_eV": 0.74}, {"charges": "-1/-2", "above_valence_band_eV": 4.6, "below_conduction_band_eV": 0.5}], "formation_energy_with_fermi_level_at_valence_band_top_eV": {"+1": -2.91, "0": 1.11, "-1": 5.47, "-2": 10.06}, "formation_energy_with_fermi_level_in_mid_gap_eV": -0.36, "growth_for_these_energies": {"favours_the_defect": "most", "chemical_potentials_from_elements_at_0_K_eV": {"W": -2.16, "Ta": -4.7}, "in_equilibrium_with": ["elemental Cd", "solid Ba₃W₂O₉ from the Materials Project"]}, "unpaired_electrons": {"+1": 0, "0": 1, "-1": 2, "-2": 3}, "capture_of_a_carrier": {"charge_before": 0, "captures": "hole", "zero_phonon_line_eV": 4.02, "relaxation_energy_eV": 0.94, "mean_phonon_energy_meV": 80, "huang_rhys_factor": 11.7, "classical_barrier_to_nonradiative_capture_eV": 2.54, "emission_peak_if_radiative_eV": 3.08, "emission_width_at_300_K_eV": 0.67}}, "ground_state": {"method": "r²SCAN", "program": "our DFT code", "energy_above_hull_meV_per_atom": 0, "magnetic_order": "none"}, "notes_on_the_results": {"notes": ["Aligned by the mean electrostatic potential, HSE06's valence-band top lies 0.74 eV below r²SCAN's, and its conduction-band bottom 0.28 eV above r²SCAN's, whose gap is 4.07 eV with the supercell's settings. These values leave out spin–orbit coupling, which narrows the ground state's gap by 0.14 eV. Unless it is said below, a deep level stays put while those edges move, so its depth changes by that edge's shift.", "The formation energies and levels are from single points in our DFT code with r²SCAN, at the same k-point, on the structures that VASP relaxed: the perfect cell's and the defect's at charges of +1, 0, −1, −2 and −3. The elements' energies are our DFT code's too, as the chemical potentials are. The structures, the spins, the orbitals that decide which states count and the relaxation that follows a capture are VASP's. So are r²SCAN's own gap and band edges above, and the energy by which the perfect crystal traps a carrier, which therefore compares only roughly with the energies here.", "At a charge of +1, it has 6 O at 1.87 to 2.02 Å, where Ta had 6 O at 1.92 to 2.09 Å. At a charge of 0, with one unpaired electron and 78% of the atoms' spin on one W, it has 6 O at 1.87 to 2.10 Å, where Ta had 6 O at 1.92 to 2.09 Å. At a charge of −1, with two unpaired electrons and 79% of the atoms' spin on one W, it has 6 O at 1.94 to 2.12 Å, where Ta had 6 O at 1.92 to 2.09 Å. At a charge of −2, with three unpaired electrons and 74% of the atoms' spin on one W, it has 6 O at 2.01 to 2.12 Å, where Ta had 6 O at 1.92 to 2.09 Å.", "At a charge of 0 the defect can capture a hole from the valence-band top, which frees 4.02 eV. The atoms then move, by 2.0 amu^½ Å in mass-weighted distance, and give 0.94 eV to phonons, so the emission peaks at 3.08 eV. Of that relaxation, 0.34 eV is the correction for the cell's size, mostly for the ions' polarisation beyond it. The motion and its forces are only those within the cell. By the forces that set off that motion, the phonons' mean energy is 80 meV, and so the Huang–Rhys factor is 12. That makes the band 0.65 eV wide at half its height in the cold, and 0.67 eV at 300 K. The two states' parabolas cross 2.5 eV up, which is the classical barrier to capture without light. Any error in HSE06's gap passes into these energies. Stiff modes rule the phonons' mean energy, so the Huang–Rhys factor is a lower bound. This isn't the light of a transition within W's own d or f shells, which wasn't calculated. The hole is taken from its band's edge, though by this method it first traps itself in this crystal, by 0.72 eV, which would lower the zero-phonon line by as much. In our tests in GaN, this method's emission peaks were 0.15 to 0.9 eV too low.", "Where W has a partly filled d or f shell, its levels are less sure, since r²SCAN misplaces such a shell. At a charge of −3 a state with four unpaired electrons lay lowest in PBEsol, but had some of its charge in a band. So the one that was kept, with no unpaired electrons, may be an excited state, and that charge more stable than it seems.", "These numbers aren't settled, and are only for information. With the Fermi level at the valence-band top, the formation energy came out at 15.78 eV at a charge of −3.", "O₂ is taken as no richer than at 1000 K and 1 bar, and all else is at 0 K. With the Fermi level less than 2.91 eV above the valence-band top, or less than 0.06 eV below the conduction-band bottom, its energy is below zero, so it would form until it had pushed the Fermi level back.", "The charge −1 is stable by only 0.12 eV, which is within this method's error, so it may not be stable at all. Each charge's spin was chosen at a k-point that splits degenerate levels, and in PBEsol unless another came close there, so a higher one may be the true one. Only the nearest neighbours are listed, so longer bonds may be left out. In such a compound of Ta, HSE06's gap may be too wide as well as too narrow, and the levels' depths err with it. The edges' error also passes into the formation energies of charged states, and of those with a shallow or localised carrier."]}, "run_times": {"this_property": ["Our DFT code, r²SCAN single point (15 atoms, 4×4×4 k-mesh): 4 s on 4 vCPUs (AMD EPYC 9R45).", "Our DFT code, HSE06 single point with band energies (15 atoms, 36 k-points, bands at 3 k-points): 76 s on 16 vCPUs (Intel Xeon).", "Our DFT code, r²SCAN single point with band energies (15 atoms, 100 k-points, bands at 4 k-points): 16 s on 4 vCPUs (Intel Xeon).", "Our DFT code, r²SCAN DFPT Γ-point phonons, permittivity and Born charges with their ground state (15 atoms, 4×4×4 k-mesh, further k-points of its own for the field's response): 34 s on 16 vCPUs (AMD EPYC).", "pydefect, finite-size charge corrections, 26 runs: 1 to 4 s each on 4 vCPUs, summing to 60 s.", "Our DFT code, r²SCAN single point, 6 runs (90 atoms, 1 k-point): from 57 s to 3.9 min (spin-polarised, charged cell) on 4 vCPUs (Intel Xeon), summing to 14 min.", "Its runs, timed or not, include those on the perfect crystal, and any on an element, but not those behind its hull of competing phases."]}}